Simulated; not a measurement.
{"property": "binding energies and charge levels of a defect pair", "host": "monoclinic HfO₂", "formula": "HfO2", "space_group": "P2_1/c", "defect": "Ca on a site of Hf next to an interstitial Cu", "symbol": "Ca_Hf–Cu_i", "method": "The defects' values and the gaps are calculated by DFT, and not measured. The main ones are the hybrid HSE06's, with PBE0's and r²SCAN's beside them where those were obtained. The program is the DFT code, a plane-wave PAW code, at 420 eV, with one mean-value k-point in each supercell. In every functional the cell is held at r²SCAN's lattice, and the host's sites and the distances between them are r²SCAN's. At each charge r²SCAN relaxed many starts in the small cell (sites, bonds made or broken, spins and random moves), and the best of those in the main cell. HSE06 then relaxed the best few at the charges that might be stable, with further starts where a carrier might settle on one atom. PBE0, whose gap is wider, relaxed HSE06's lowest states again. Charged cells have Kumagai and Oba's correction (Phys. Rev. B 89, 195205), by our own code, with the static permittivity. Band edges are the perfect crystal's in the same functional, a hybrid's from a coarse mesh plus r²SCAN's change to a fine one, and they aren't shifted to the measured gap. As a check of the size, r²SCAN's lowest structures were relaxed again in the large cell. There is no spin–orbit coupling, dispersion term or vibrational energy. Each run's spin is collinear and fixed. Open shells with no net spin were tried only on dangling bonds in a covalent crystal, or where some moments had turned over by themselves. Holes on separate anions were mostly tried only with parallel spins, so their net spin is undecided.", "known_error": "Against 60 measured levels of pairs, most of them in Si and none a deep one in an oxide, this method's HSE06 missed by 0.09 eV on average and by at most 0.42, so close levels or spins may be in the wrong order, and 14 of the 60 came out metastable or at or beyond a band's edge. Against 18 measured binding energies HSE06 missed by 0.21 eV on average and by at most 0.74, nearly always binding too strongly. Other functionals' values weren't checked against measurements. Levels in wide-gap oxides and nitrides are probably less sure, since they move with the share of exact exchange. The large cell moved about 95% of r²SCAN's levels and bindings by 0.09 eV or less, though it tends to move a layered host's further. Searching 61 defects again, with three times the random moves, found a lower state in HSE06 for 5 of them, by 0.2 to 0.5 eV, and at 7 of 183 stable charges.", "definitions": "The two parts are nearest neighbours of their kinds of site, and an interstitial lies beside its partner or on an atom beside it. A binding energy is the separate parts' energy less the pair's, so it's positive where they attract. At a fixed charge the parts share it in the cheapest way that their counted states allow, which may leave a hole (h⁺) or an electron (e⁻) to the crystal. At a given Fermi level each has its own stable charge, and electrons come and go at that level. A neutral defect is the lowest of its neutral state and its charged ones with their carriers given to the crystal, at the band's edge or self-trapped. Each charge has the lowest sites, shape and spin that were found for it, so a level may join states on unlike sites. Levels are thermodynamic. Stable charges, structures and unlabelled values are HSE06's. A level at or just beyond an edge is of a localised state, and may lie inside the real gap, above all where HSE06's is too narrow. Another functional's values are for the same charges, from its own valence band, and may lie outside its own gap. They're left out where no such state was obtained in it, or its lowest isn't counted. A state isn't counted if a carrier has over 30% of its weight spread on the far half of the atoms, so shallow, hydrogen-like levels are missing, and such a donor or acceptor shows as charged across the gap. Nor is one in which the host breaks down at an extreme charge, by joining its anions with more holes than the parts bring or by further atoms leaving their sites, though most that have a milder charge's shape do count, as do most pairs with v_O at +2. Such states weren't searched in full. A state's energy is its cell's less the perfect cell's, with its electrons exchanged at the valence band's top and no reservoir for its atoms. Its nearest atoms are in Å from its middle. An atom's moment is the spin in its share of the cell, which can be a neighbour's dangling bond's. A small v is a vacancy.", "notes_with_values_in_HSE06_unless_they_name_another_method": ["Some of these results are doubtful; see the notes after them."], "band_gap_eV": {"HSE06": 5.69, "PBE0": 6.45, "r2SCAN": 4.59}, "binding_energies": {"at_fixed_charge": [{"reaction": "Ca_Hf(0) + Cu_i(+2) → Ca_Hf–Cu_i(+2)", "binding_eV": {"HSE06": 0.35, "PBE0": 0.34}}, {"reaction": "Ca_Hf(-1) + Cu_i(+2) → Ca_Hf–Cu_i(+1)", "binding_eV": {"HSE06": 1.59, "PBE0": 1.59, "r2SCAN": 1.87, "r2SCAN_in_the_large_cell": 1.9}}, {"reaction": "Ca_Hf(-2) + Cu_i(+2) → Ca_Hf–Cu_i(0)", "binding_eV": {"HSE06": 1.4, "PBE0": 1.41, "r2SCAN": 1.34, "r2SCAN_in_the_large_cell": 1.35}}, {"reaction": "Ca_Hf(-2) + Cu_i(+1) → Ca_Hf–Cu_i(-1)", "binding_eV": {"HSE06": 0.78, "PBE0": 0.78, "r2SCAN": 0.75, "r2SCAN_in_the_large_cell": 0.75}}, {"reaction": "Ca_Hf(-2) + Cu_i(-1) → Ca_Hf–Cu_i(-3)", "binding_eV": {"HSE06": 0.11, "PBE0": 0.11, "r2SCAN": 0.09, "r2SCAN_in_the_large_cell": 0.06}}], "by_fermi_level_in_HSE06": [{"fermi_level": "the host's own trapped hole's", "reaction": "Ca_Hf(0) + Cu_i(+3) + e⁻ → Ca_Hf–Cu_i(+2)", "doubt": "Undecided, since in HSE06 it would move by -1.1 eV with the rearranged states that aren't counted.", "binding_eV": {"HSE06": -0.12}}, {"fermi_level": "mid-gap", "reaction": "Ca_Hf(-2) + Cu_i(+1) → Ca_Hf–Cu_i(0) + e⁻", "binding_eV": {"HSE06": 0.96}}, {"fermi_level": "the conduction band's bottom", "reaction": "Ca_Hf(-2) + Cu_i(-1) → Ca_Hf–Cu_i(-3)", "binding_eV": {"HSE06": 0.11}}], "between_neutral_defects_in_HSE06": {"binding_eV": {"HSE06": 6.36}, "with_their_carriers_in_the_crystal": []}}, "stable_charges_in_HSE06": [2, 1, 0, -1, -3], "charge_transition_levels": [{"transition": "(+2/+1)", "above_valence_band_eV": {"HSE06": 0.31, "PBE0": 0.69}, "below_conduction_band_in_HSE06_eV": 5.37}, {"transition": "(+1/0)", "above_valence_band_eV": {"HSE06": 1.08, "PBE0": 1.46, "r2SCAN": 0.8, "r2SCAN_in_the_large_cell": 0.81}, "below_conduction_band_in_HSE06_eV": 4.6}, {"transition": "(0/-1)", "above_valence_band_eV": {"HSE06": 3.02, "PBE0": 3.42, "r2SCAN": 2.27, "r2SCAN_in_the_large_cell": 2.29}, "below_conduction_band_in_HSE06_eV": 2.66}, {"transition": "(-1/-3)", "above_valence_band_eV": {"HSE06": 5.18, "PBE0": 5.58, "r2SCAN": 4.35, "r2SCAN_in_the_large_cell": 4.35}, "below_conduction_band_in_HSE06_eV": 0.5}], "levels_of_metastable_charges_between": [{"transition": "(-1/-2)", "above_valence_band_eV": {"HSE06": 5.31, "r2SCAN": 4.46}, "below_conduction_band_in_HSE06_eV": 0.38}, {"transition": "(-2/-3)", "above_valence_band_eV": {"HSE06": 5.06, "r2SCAN": 4.23}, "below_conduction_band_in_HSE06_eV": 0.62}], "parts_alone": {"Ca_Hf": {"stable_charges_in_HSE06": [0, -2], "charge_transition_levels": [{"transition": "(0/-2)", "above_valence_band_eV": {"HSE06": 1.22, "PBE0": 1.6, "r2SCAN": 0.4, "r2SCAN_in_the_large_cell": 0.41}, "below_conduction_band_in_HSE06_eV": 4.47}], "levels_of_metastable_charges_between": [{"transition": "(0/-1)", "above_valence_band_eV": {"HSE06": 1.55, "PBE0": 1.93, "r2SCAN": 0.52, "r2SCAN_in_the_large_cell": 0.55}, "below_conduction_band_in_HSE06_eV": 4.13}, {"transition": "(-1/-2)", "above_valence_band_eV": {"HSE06": 0.89, "PBE0": 1.27, "r2SCAN": 0.27, "r2SCAN_in_the_large_cell": 0.26}, "below_conduction_band_in_HSE06_eV": 4.8}]}, "Cu_i": {"stable_charges_in_HSE06": [3, 2, 1, -1], "charge_transition_levels": [{"transition": "(+3/+2)", "above_valence_band_eV": {"HSE06": 0.58, "PBE0": 0.96, "r2SCAN": 0.31, "r2SCAN_in_the_large_cell": 0.33}, "below_conduction_band_in_HSE06_eV": 5.1}, {"transition": "(+2/+1)", "above_valence_band_eV": {"HSE06": 2.4, "PBE0": 2.79, "r2SCAN": 1.68, "r2SCAN_in_the_large_cell": 1.69}, "below_conduction_band_in_HSE06_eV": 3.28}, {"transition": "(+1/-1)", "above_valence_band_eV": {"HSE06": 4.85, "PBE0": 5.25, "r2SCAN": 4.02, "r2SCAN_in_the_large_cell": 4.01}, "below_conduction_band_in_HSE06_eV": 0.84}], "levels_of_metastable_charges_between": [{"transition": "(+1/0)", "above_valence_band_eV": {"HSE06": 5.0, "PBE0": 5.4, "r2SCAN": 4.15, "r2SCAN_in_the_large_cell": 4.14}, "below_conduction_band_in_HSE06_eV": 0.69}, {"transition": "(0/-1)", "above_valence_band_eV": {"HSE06": 4.71, "PBE0": 5.1, "r2SCAN": 3.88, "r2SCAN_in_the_large_cell": 3.87}, "below_conduction_band_in_HSE06_eV": 0.98}]}}, "states": [{"method": "HSE06", "charge": 2, "stable_for_fermi_levels_eV": [0.0, 0.31], "net_spin_μB": 1, "structure": "One Ca lies 0.36 Å from a 7-fold site of Hf, with 7 O at 2.18 to 2.38 Å and 1 Cu at 2.55 Å. One Cu lies between the sites, with 4 O at 1.80 to 1.83 Å, 1 Ca at 2.55 Å and 1 Hf at 2.60 Å. Those two atoms are 2.55 Å apart. Its largest moments, in μB, are 0.54 on O and 0.43 on O.", "energy_eV": {"HSE06": 7283.704}, "of_which_Kumagai_Oba_correction_eV": 0.343, "nearest_atoms": ["Ca -0.97 -0.08 0.82", "Cu 0.97 0.08 -0.82", "O 0.57 -1.52 -0.11", "O 1.13 0.87 0.80", "O 1.43 1.65 -1.62", "O 0.96 -0.68 -2.48", "O -2.42 -1.38 1.78", "O -1.93 1.54 1.94", "O -1.38 1.42 -0.83", "O 0.07 -0.81 2.82", "O -1.88 -1.24 -1.05", "Hf 2.91 0.32 -2.55", "O 3.33 -1.13 -1.03", "Hf -0.32 -2.35 -1.96", "O -0.27 -1.48 4.99"], "next_state_found": {"method": "HSE06", "higher_by_eV": {"HSE06": 0.27}, "net_spin_μB": 1, "structure": "One Ca lies 0.34 Å from a 7-fold site of Hf, with 7 O at 2.19 to 2.40 Å and 1 Cu at 2.56 Å. One Cu lies between the sites, with 4 O at 1.80 to 1.82 Å, 1 Ca at 2.56 Å and 1 Hf at 2.60 Å. Those two atoms are 2.56 Å apart. Its largest moments, in μB, are 0.78 on O."}}, {"method": "HSE06", "charge": 1, "stable_for_fermi_levels_eV": [0.31, 1.08], "net_spin_μB": 0, "structure": "One Ca lies 0.34 Å from a 7-fold site of Hf, with 7 O at 2.18 to 2.39 Å and 1 Cu at 2.56 Å. One Cu lies between the sites, with 4 O at 1.80 to 1.82 Å, 1 Ca at 2.56 Å and 1 Hf at 2.60 Å. Those two atoms are 2.56 Å apart.", "energy_eV": {"HSE06": 7284.017}, "of_which_Kumagai_Oba_correction_eV": 0.097, "nearest_atoms": ["Ca -0.96 -0.09 0.84", "Cu 0.96 0.09 -0.84", "O 0.58 -1.52 -0.14", "O 1.14 0.88 0.77", "O 1.43 1.66 -1.62", "O 0.96 -0.68 -2.49", "O -2.46 -1.36 1.80", "O -1.93 1.54 1.96", "O 0.08 -0.81 2.69", "O -1.38 1.43 -0.82", "O -1.89 -1.24 -1.04", "Hf 2.92 0.33 -2.53", "O 3.33 -1.12 -1.01", "Hf -0.33 -2.35 -1.95"], "next_state_found": {"method": "HSE06", "higher_by_eV": {"HSE06": 0.13}, "net_spin_μB": 0, "structure": "One Cu lies between the sites, with 4 O at 1.79 to 1.82 Å and 2 Hf at 2.58 to 2.59 Å. One Ca lies on a 7-fold site of Hf, with 7 O at 2.19 to 2.41 Å. Those two atoms are 3.03 Å apart."}}, {"method": "HSE06", "charge": 0, "stable_for_fermi_levels_eV": [1.08, 3.02], "net_spin_μB": 1, "structure": "One Ca lies 0.32 Å from a 7-fold site of Hf, with 7 O at 2.19 to 2.40 Å and 1 Cu at 2.51 Å. One Cu lies between the sites, with 4 O at 1.89 to 1.94 Å, 1 Ca at 2.51 Å and 1 Hf at 2.58 Å. Those two atoms are 2.51 Å apart. Its largest moments, in μB, are 0.65 on Cu.", "energy_eV": {"HSE06": 7285.099}, "of_which_Kumagai_Oba_correction_eV": 0, "nearest_atoms": ["Ca -0.93 -0.10 0.83", "Cu 0.93 0.10 -0.83", "O 0.54 -1.61 -0.12", "O 1.15 0.93 0.86", "O 1.47 1.75 -1.67", "O 0.96 -0.71 -2.59", "O -2.45 -1.36 1.79", "O -1.92 1.54 1.95", "O 0.08 -0.80 2.71", "O -1.37 1.42 -0.83", "O -1.89 -1.24 -1.05", "Hf 2.86 0.33 -2.53", "O 3.32 -1.13 -1.02", "Hf -0.30 -2.32 -1.95", "Hf 2.28 2.53 0.23"], "next_state_found": {"method": "HSE06", "higher_by_eV": {"HSE06": 0.2}, "net_spin_μB": 1, "structure": "One Ca lies on a 7-fold site of Hf, with 7 O at 2.19 to 2.40 Å. One Cu lies between the sites, with 4 O at 1.90 to 1.93 Å and 2 Hf at 2.54 Å. Those two atoms are 2.99 Å apart. Its largest moments, in μB, are 0.63 on Cu."}}, {"method": "HSE06", "charge": -1, "stable_for_fermi_levels_eV": [3.02, 5.18], "net_spin_μB": 0, "structure": "One Ca lies on a 7-fold site of Hf, with 7 O at 2.26 to 2.37 Å and 1 Cu at 2.65 Å. One Cu lies between the sites, with 4 O at 1.89 to 2.40 Å, 3 Hf at 2.62 to 2.84 Å and 1 Ca at 2.65 Å. Those two atoms are 2.65 Å apart.", "energy_eV": {"HSE06": 7288.124}, "of_which_Kumagai_Oba_correction_eV": 0.085, "nearest_atoms": ["Ca -1.25 0.08 0.44", "Cu 1.25 -0.08 -0.44", "O 0.66 1.27 0.75", "O 0.08 -1.65 -0.32", "O 2.87 -0.97 -1.27", "O -2.81 -1.18 1.48", "O -1.82 1.61 -1.13", "O -2.31 1.69 1.65", "O -0.31 -0.64 2.42", "O -2.29 -1.08 -1.34", "O 2.47 -1.12 1.35", "O 1.09 1.98 -1.97", "Hf 2.29 0.51 -2.77", "O 0.55 -0.61 -2.94", "Hf 1.81 -2.68 -0.05", "O 3.43 1.54 -1.07", "Hf 1.85 2.67 -0.07", "Hf 4.05 0.06 0.39"], "next_state_found": {"method": "HSE06", "higher_by_eV": {"HSE06": 0.08}, "net_spin_μB": 0, "structure": "One Ca lies on a 7-fold site of Hf, with 7 O at 2.13 to 2.45 Å and 1 Cu at 2.60 Å. One Cu lies between the sites, with 4 O at 1.92 to 2.35 Å, 1 Ca at 2.60 Å and 3 Hf at 2.63 to 2.83 Å. Those two atoms are 2.60 Å apart."}}, {"method": "HSE06", "charge": -2, "stable_for_fermi_levels_eV": null, "net_spin_μB": 1, "structure": "One Ca lies on a 7-fold site of Hf, with 7 O at 2.25 to 2.37 Å and 1 Cu at 2.59 Å. One Cu lies between the sites, with 4 O at 1.94 to 2.38 Å, 1 Ca at 2.59 Å and 3 Hf at 2.61 to 2.75 Å. Those two atoms are 2.59 Å apart. Its largest moments, in μB, are 0.26 on Cu and 0.17 on Hf.", "energy_eV": {"HSE06": 7293.431}, "of_which_Kumagai_Oba_correction_eV": 0.325}, {"method": "HSE06", "charge": -3, "stable_for_fermi_levels_eV": [5.18, 5.69], "net_spin_μB": 0, "structure": "One Ca lies on a 7-fold site of Hf, with 7 O at 2.26 to 2.38 Å and 1 Cu at 2.57 Å. One Cu lies between the sites, with 4 O at 1.96 to 2.43 Å, 1 Ca at 2.57 Å and 4 Hf at 2.57 to 2.82 Å. Those two atoms are 2.57 Å apart.", "energy_eV": {"HSE06": 7298.493}, "of_which_Kumagai_Oba_correction_eV": 0.728, "nearest_atoms": ["Ca -1.23 0.03 0.37", "Cu 1.23 -0.03 -0.37", "O 0.14 -1.66 -0.42", "O 0.49 1.42 0.90", "O -2.78 -1.26 1.40", "O -1.78 1.54 -1.22", "O -2.31 1.62 1.58", "O -0.29 -0.72 2.34", "O 2.46 -1.20 1.29", "O -2.26 -1.15 -1.42", "O 3.07 -1.23 -1.41", "Hf 1.85 2.46 -0.21", "Hf 2.30 0.39 -2.68", "Hf 1.88 -2.70 -0.17", "O 1.19 2.08 -2.20", "Hf 3.98 -0.02 0.24", "O 0.56 -0.71 -3.03", "Hf 1.34 0.44 2.50", "O 3.66 1.50 -1.20"], "next_state_found": {"method": "HSE06", "higher_by_eV": {"HSE06": 0.08}, "net_spin_μB": 0, "structure": "One O lies between the sites, with 3 Hf at 2.03 to 2.51 Å, 2 O at 2.36 to 2.58 Å and 1 Ca at 2.51 Å. One Ca lies on a 7-fold site of Hf, with 7 O at 2.24 to 2.51 Å and 1 Cu at 2.57 Å. One Cu lies between the sites, with 3 O at 1.94 to 2.30 Å, 1 Ca at 2.57 Å and 5 Hf at 2.66 to 2.82 Å. A 3-fold site of O is empty, 1.14 Å from the O, 2.09 Å from the Ca and 1.61 Å from the Cu."}}, {"method": "HSE06", "charge": -4, "stable_for_fermi_levels_eV": null, "net_spin_μB": 1, "structure": "One Cu lies between the sites, with 3 O at 1.95 to 2.49 Å and 4 Hf at 2.45 to 2.74 Å. One Ca lies on a 7-fold site of Hf, with 7 O at 2.20 to 2.38 Å. Those two atoms are 2.96 Å apart. Its largest moments, in μB, are 0.21 on Hf, 0.15 on Cu and 0.15 on Hf.", "energy_eV": {"HSE06": 7305.397}, "of_which_Kumagai_Oba_correction_eV": 1.345}, {"method": "HSE06", "charge": -5, "stable_for_fermi_levels_eV": null, "net_spin_μB": 0, "structure": "One Cu lies between the sites, with 3 O at 2.00 to 2.50 Å and 4 Hf at 2.47 to 2.76 Å. One Ca lies on a 7-fold site of Hf, with 7 O at 2.19 to 2.43 Å. Those two atoms are 3.06 Å apart.", "energy_eV": {"HSE06": 7310.987}, "of_which_Kumagai_Oba_correction_eV": 1.945}], "search": {"charges_tried": [-5, -4, -3, -2, -1, 0, 1, 2], "r2SCAN_relaxations_in_the_small_cell": 493, "r2SCAN_relaxations_in_the_main_cell": 54, "HSE06_relaxations": 36}, "host_crystal": {"lattice": "relaxed in r²SCAN", "primitive_cell_Å": ["5.1140 0.0000 -0.0063", "0.0000 5.1815 0.0000", "-0.8642 0.0000 5.2243"], "atoms_Å": ["Hf 0.8923 0.2168 1.5230", "Hf 3.3574 4.9648 3.6950", "Hf 3.7896 2.8075 1.0828", "Hf 0.4602 2.3740 4.1351", "O -0.1845 3.8465 2.7241", "O 4.4343 1.3350 2.4938", "O 4.0022 1.2557 5.1060", "O 0.2476 3.9258 0.1120", "O 1.6318 0.8613 3.4243", "O 2.6180 4.3202 1.7937", "O 2.1859 3.4521 4.4058", "O 2.0639 1.7294 0.8121"], "static_permittivity_in_r2SCAN_xx_yy_zz": [19.8, 18.3, 15.0], "supercells": {"small": {"atoms": 96, "nearest_image_Å": 10.6}, "main": {"atoms": 144, "nearest_image_Å": 12.4, "matrix": [[-1, 2, -1], [1, 2, 1], [2, -1, -1]], "k_point": [0.23, -0.23, -0.208]}, "large": {"atoms": 288, "nearest_image_Å": 15.9}}}, "notes_on_the_results": {"notes_with_values_in_HSE06_unless_they_name_another_method": ["Ca_Hf(0) has more of the host's atoms off their sites than at -2, so its further carriers may be held by the rearranged host as much as by the defect.", "Ca_Hf(+1) has a state in which atoms of the host have joined or left their sites to take the further holes, which isn't counted. It would lie under the less positive charges for a Fermi level below 0.74 eV.", "Ca_Hf(+2) has a state in which atoms of the host have joined or left their sites to take the further holes, which isn't counted. It would lie under the less positive charges for a Fermi level below 0.63 eV.", "In HSE06 the host traps a hole by itself, 0.10 eV from the band's edge, so a further one that a defect holds no more than 0.05 eV deeper isn't counted."]}, "run_times": ["search of many r²SCAN relaxations, four at a time, in the small cell, 12 runs (96 to 97 atoms): 1,890 to 3,800 s each on 16 vCPUs (AMD EPYC).", "r²SCAN relaxation, in the main cell, 55 runs: 79 to 810 s each on 8 vCPUs (AMD EPYC, Intel Xeon).", "HSE06 band edges, in the primitive cell (12 atoms): 17 s on 32 vCPUs (AMD EPYC).", "r²SCAN band edges, in the primitive cell, 2 runs (12 atoms): 8 to 42 s each on 32 vCPUs (AMD EPYC).", "HSE06 relaxation, in the main cell, 37 runs: 7 to 40 s each on one H100.", "r²SCAN relaxation, in the large cell: 94 s on 32 vCPUs (AMD EPYC).", "r²SCAN relaxation, in the large cell, 5 runs: 7 to 15 s each on one H100.", "PBE0 relaxation, in the main cell, 6 runs: 6 to 16 s each on one H100.", "PBE0 band edges, in the primitive cell (12 atoms): 15 s on 32 vCPUs (AMD EPYC)."]}